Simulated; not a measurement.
{"material": "CdSe/AlSb on GaSb(110)", "family": "junctions between semiconductors of different families", "design": {"substrate": "GaSb", "face": "110", "first": "CdSe", "second": "AlSb"}, "junction": "CdSe/AlSb on GaSb(110)", "substrate": "GaSb", "face": "110", "method": "VASP. Each layer is strained to the substrate's lattice and relaxed in r²SCAN+rVV10. Its band edges are HSE06's, plus the shift that spin–orbit coupling gives the valence edge in r²SCAN. A superlattice of the two, relaxed in r²SCAN, lines them up. An alloy's conduction edge is the centre of its lowest unfolded valley.", "check_against_measurements": {"summary": "Against 14 measured junctions between families, the barrier for holes missed by 0.38 eV on average and by up to 0.75. Ten have germanium or its tin alloy as one side, six of them from one laboratory, and all ten steps came out too large in size. Only two join a III–V to a II–VI, and both came out about 0.2 eV too small. The other two, with silicon and copper chloride, came out 0.6 eV too small, and silicon-rich layers were left out of these rules after that was seen. Ten were measured on (001), where the offset depends on the interface's make-up, and all were calculated on (110). Barriers for electrons missed by 0.34 on average, their changes were no better than predicting none, and the gaps weren't scored.", "properties": {"barrier for holes": {"bar": "missed, with values 0.38 eV off on average against a bar of 0.34, though its error in a change is 0.17 where predicting no change has 0.49", "least_change_taken_as_resolved": "0.65 eV"}}, "failed": {"barrier for electrons": "an error in a change of 0.34 eV, against a bar of 0.17 and 0.33 for predicting no change"}}, "limits": "The atoms are at rest and the interfaces abrupt. Each layer is taken as coherent and uniform, whether or not it could be grown so. This method's gaps are mostly too small, by up to about 0.3 eV in cubic III–V compounds, 0.5 in cubic II–VI ones and 0.9 in ZnO, so it can close a narrow gap that is really open. Real interfaces between families mix and dope each other, which is left out.", "definition": "A barrier is the step in energy that a carrier meets in passing from the first layer into the second, as the mean of the superlattice's two interfaces. For electrons it is the second layer's conduction edge less the first's, and for holes the first layer's valence edge less the second's.", "barriers_eV": {"HSE06": {"electrons": 1.281, "holes": -1.159}, "HSE06 with spin–orbit coupling": {"electrons": 1.281, "holes": -1.237}}, "alignment_as_calculated": "of type II, with electrons in the first layer and holes in the second, whose edges lie 0.15 eV apart (within the method's error of touching)", "first_layer": {"material": "CdSe", "cell": "four atoms", "unstrained_a_by_Vegards_law_A": 6.115, "mean_strain_in_plane_percent": -0.1, "strain_along_growth_axis_percent": 0.06, "mean_tensile_stress_in_plane_GPa": -0.1, "mean_bond_lengths_A": {"Cd–Se": 2.647}, "band_gap_eV": {"HSE06": 1.505, "HSE06 with spin–orbit coupling": 1.389}, "HSE06_valleys_above_conduction_edge_eV": {"Γ": [0.0], "L": [1.85, 1.85, 1.85, 1.85], "X": [2.47, 2.47, 2.47], "Δ": [2.58, 2.58, 2.57]}, "r2SCAN_splitting_of_top_two_valence_bands_eV": 0.003, "structure_before_relaxing": {"cell_A": [[4.32, 0.0, 0.0], [0.0, 6.109, 0.0], [0.0, 0.0, 4.327]], "symbols": ["Cd", "Se", "Cd", "Se"], "positions_A": [[0.0, 0.0, 1.082], [0.0, 1.527, 3.245], [2.16, 3.054, 3.245], [2.16, 4.582, 1.082]]}, "structure_after_relaxing": {"cell_A": [[4.32, 0.0, 0.0], [0.0, 6.109, 0.0], [0.0, 0.0, 4.327]], "symbols": ["Cd", "Se", "Cd", "Se"], "positions_A": [[0.0, 0.0, 1.082], [0.0, 1.527, 3.245], [2.16, 3.054, 3.245], [2.16, 4.582, 1.082]]}}, "second_layer": {"material": "AlSb", "cell": "four atoms", "unstrained_a_by_Vegards_law_A": 6.165, "mean_strain_in_plane_percent": -0.91, "strain_along_growth_axis_percent": 0.58, "mean_tensile_stress_in_plane_GPa": -1.1, "mean_bond_lengths_A": {"Al–Sb": 2.659}, "band_gap_eV": {"HSE06": 1.627, "HSE06 with spin–orbit coupling": 1.433}, "HSE06_valleys_above_conduction_edge_eV": {"X": [0.08, 0.08, -0.0], "Δ": [0.07, 0.07, 0.0], "L": [0.34, 0.34, 0.2, 0.2], "Γ": [0.64]}, "r2SCAN_splitting_of_top_two_valence_bands_eV": 0.077, "structure_before_relaxing": {"cell_A": [[4.32, 0.0, 0.0], [0.0, 6.109, 0.0], [0.0, 0.0, 4.383]], "symbols": ["Al", "Sb", "Al", "Sb"], "positions_A": [[0.0, 0.0, 1.096], [0.0, 1.527, 3.287], [2.16, 3.054, 3.287], [2.16, 4.582, 1.096]]}, "structure_after_relaxing": {"cell_A": [[4.32, 0.0, 0.0], [0.0, 6.109, 0.0], [0.0, 0.0, 4.385]], "symbols": ["Al", "Sb", "Al", "Sb"], "positions_A": [[-0.0, 0.007, 1.096], [0.0, 1.52, 3.288], [2.16, 3.062, 3.288], [2.16, 4.575, 1.096]]}}, "superlattice_before_relaxing": {"cell_A": [[4.32, 0.0, 0.0], [0.0, 6.109, 0.0], [0.0, 0.0, 34.845]], "symbols": ["Cd", "Se", "Cd", "Se", "Cd", "Se", "Cd", "Se", "Cd", "Se", "Cd", "Se", "Cd", "Se", "Cd", "Se", "Al", "Sb", "Al", "Sb", "Al", "Sb", "Al", "Sb", "Al", "Sb", "Al", "Sb", "Al", "Sb", "Al", "Sb"], "positions_A": [[0.0, -0.0, 1.082], [0.0, 1.527, 3.245], [2.16, 3.054, 3.245], [2.16, 4.582, 1.082], [0.0, -0.0, 5.408], [0.0, 1.527, 7.571], [2.16, 3.054, 7.571], [2.16, 4.582, 5.408], [0.0, -0.0, 9.735], [0.0, 1.527, 11.898], [2.16, 3.054, 11.898], [2.16, 4.582, 9.735], [0.0, -0.0, 14.061], [0.0, 1.527, 16.224], [2.16, 3.054, 16.224], [2.16, 4.582, 14.061], [0.0, 0.007, 18.402], [0.0, 1.52, 20.595], [2.16, 3.062, 20.595], [2.16, 4.575, 18.402], [0.0, 0.007, 22.787], [0.0, 1.52, 24.979], [2.16, 3.062, 24.979], [2.16, 4.575, 22.787], [0.0, 0.007, 27.172], [0.0, 1.52, 29.364], [2.16, 3.062, 29.364], [2.16, 4.575, 27.172], [0.0, 0.007, 31.556], [0.0, 1.52, 33.749], [2.16, 3.062, 33.749], [2.16, 4.575, 31.556]]}, "superlattice_after_relaxing": {"cell_A": [[4.32, 0.0, 0.0], [0.0, 6.109, 0.0], [0.0, 0.0, 34.845]], "symbols": ["Cd", "Se", "Cd", "Se", "Cd", "Se", "Cd", "Se", "Cd", "Se", "Cd", "Se", "Cd", "Se", "Cd", "Se", "Al", "Sb", "Al", "Sb", "Al", "Sb", "Al", "Sb", "Al", "Sb", "Al", "Sb", "Al", "Sb", "Al", "Sb"], "positions_A": [[0.0, -0.064, 0.962], [0.0, 1.305, 3.251], [2.16, 2.828, 3.198], [2.16, 4.426, 1.034], [0.0, -0.209, 5.424], [0.0, 1.316, 7.586], [2.16, 2.854, 7.543], [2.16, 4.364, 5.364], [-0.0, -0.2, 9.763], [-0.0, 1.31, 11.942], [2.16, 2.846, 11.882], [2.16, 4.37, 9.72], [-0.0, -0.226, 14.108], [-0.0, 1.372, 16.272], [2.16, 2.99, 16.344], [2.16, 4.359, 14.055], [-0.0, 0.156, 18.38], [-0.0, 1.717, 20.554], [2.16, 3.26, 20.635], [2.16, 4.753, 18.453], [0.0, 0.203, 22.756], [0.0, 1.716, 24.954], [2.16, 3.257, 25.006], [2.16, 4.772, 22.819], [0.0, 0.203, 27.145], [0.0, 1.717, 29.332], [2.16, 3.258, 29.395], [2.16, 4.77, 27.196], [0.0, 0.206, 31.516], [0.0, 1.698, 33.698], [2.16, 3.21, 33.77], [2.16, 4.771, 31.597]]}, "run_times": ["r²SCAN+rVV10 relaxation of a strained layer in VASP, 2 runs (4 atoms): 61 to 119 s each on 16 vCPUs (Intel Xeon).", "r²SCAN and HSE06 levels of a strained layer in VASP, 2 runs (4 atoms): 63 to 101 s each on 16 vCPUs (Intel Xeon).", "r²SCAN levels of a strained layer, without and with spin–orbit coupling, in VASP, 2 runs (4 atoms): 42 to 48 s each on 16 vCPUs (Intel Xeon).", "r²SCAN relaxation of the superlattice in VASP (32 atoms): 1,141 s on 16 vCPUs (Intel Xeon)."]}